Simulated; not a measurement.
{"formula": "InPuBr4", "space_group": "C2/c", "property": "refractive index and optical absorption", "method": {"name": "r²SCAN+rVV10 by independent particles, moved to HSE06's gap, without excitons, local fields, phonons or spin–orbit coupling", "program": "dft", "known_error": "We have no test on magnets, and in our tests on 54 other crystals with direct gaps over 1.2 eV, it missed the refractive index measured below the gap by 3% on average."}, "notes": ["Spin–orbit coupling, which is left out, splits a partly filled f shell, and may change the gap and this spectrum markedly.", "The onsets share the error of HSE06's gap. We have no test on such magnets, and in our tests on four magnetic dioxides of actinides HSE06 missed the measured gap by 0.3 eV on average.", "Coordinates of k are in the reciprocal axes of the conventional cell.", "The remaining notes are on the crystal's structure and ground state.", "A partly filled 5f shell has several states in r²SCAN, and a calculation can end in one that is up to 0.1 eV per atom above the lowest, with another gap and another ranking of the magnetic orders.", "r²SCAN puts the filled 5f levels of plutonium too high and the empty ones too low, so the real gap may be much wider than r²SCAN's, as it was by 1.5 to 2 eV in our tests of three dioxides.", "With spin–orbit coupling a gap in r²SCAN+rVV10 is usually too narrow, so it needn't be nearer the real one than the gap without.", "r²SCAN+rVV10 can choose the wrong magnetic order, or give one to a crystal that really has none."], "caution": "Some of these results are doubtful; see the notes after them.", "structure": {"cell": {"a": 9.733, "b": 15.155, "c": 7.235, "beta": 127.01}, "sites": [["In", "4e", 0, 0.1439, 0.25], ["Pu", "4e", 0, 0.5885, 0.25], ["Br", "8f", 0.164, 0.2798, 0.6742], ["Br", "8f", 0.2264, 0.4655, 0.2332]], "relaxed_in": "r²SCAN+rVV10", "starting_structure": "a calculated one from the Alexandria database"}, "values": {"refractive_index_at_long_wavelengths": 1.97, "electronic_permittivity": 3.88, "refractive_index_at_589_nm": 2.04, "refractive_index_at_589_nm_by_polarisation": {"at 55° from c": 2.01, "along b": 2.04, "at 18° from a": 2.07}, "birefringence_at_long_wavelengths": 0.045, "birefringence_at_589_nm": 0.054, "abbe_number": null, "onset_of_direct_absorption_at_1_per_μm_eV": 2.72, "onset_above_band_gap_eV": 0.29, "onset_of_direct_absorption_at_10_per_μm_eV": 4.83, "direct_absorption_at_589_nm_per_μm": 0, "efficiency_of_an_ideal_solar_cell_0.5_μm_thick_by_direct_absorption_percent": 8.0}, "ground_state": {"method": "r²SCAN+rVV10", "program": "dft", "energy_above_hull_meV_per_atom": 47, "magnetic_order": "ferromagnetic", "kind_of_order_is_decided_in_this_method": false}, "notes_on_the_results": {"notes": ["Every transition is moved up by 1.63 eV, which makes the least direct gap 2.51 eV, as in HSE06. The band gap in HSE06 is 2.42 eV, and without phonons nothing is absorbed between the two.", "The transition across r²SCAN+rVV10's least direct gap, at a point near k = (0.36, 0, 0.03), is forbidden or nearly so: its Kane energy 2|p|²/m is under 0.01 eV. The first transition at that point whose mean Kane energy is 1 eV or more lies 2.53 eV higher.", "The polarisations' onsets lie close together: their spread, from where one reaches 1 per μm to where all do, is 0.06 eV.", "Up to 10 eV, the mean ε₂, smoothed by 0.1 eV, has peaks of 0.38 at 3.4 eV and 5.3 at 7.5 eV.", "The mean index rises by 0.0807 from 656 to 486 nm, for an Abbe number of 12.9, which doesn't count, since the crystal absorbs at or near those wavelengths.", "Sunlight (AM1.5G) offers 7.2 mA/cm² above the band gap of 2.42 eV, of which a film 500 nm thick on a mirror, with no reflection at its front, absorbs 4.1 by direct transitions. With only the radiative loss of a perfect absorber with that gap, a film's efficiency would be 8.0%. That is as uncertain as the absorption near the edge.", "The shift exceeds the gap that it corrects, so the strength of the absorption near the edge is uncertain. Where that absorption is strong, the index is uncertain too, even at long wavelengths. In a magnet one shift for all transitions is crude, and those within an ion's own shell, which colour many such crystals, are missing. With Pu, spin–orbit coupling could lower the edge by anything from almost nothing to about 1.2 eV, and no value from this spectrum is corrected for that. If p, d or f levels of Pu form a band edge, spin–orbit coupling mixes them, which can brighten a weak or forbidden transition, though not one that parity forbids. r²SCAN+rVV10 misplaces the f levels of Pu, so the transitions from or to them are unreliable.", "The remaining notes are on the crystal's structure and ground state.", "The ground state's moments on plutonium are the spins alone, without the orbital moments that spin–orbit coupling brings. The real moments on plutonium, and their order, may be quite different, or they may vanish.", "The magnetic order is undecided, since the lowest states are too close to rank with confidence.", "The gap depends on the order: in r²SCAN+rVV10 and on the same k-points, another state, with opposed spins and no net moment, has a gap that is 0.15 eV wider."]}, "run_times": {"this_property": ["HSE06 single point with band energies (12 atoms, 3×3×3 k-mesh, bands at 9 k-points, spin-polarised): 11 min on 16 vCPUs (Intel Xeon).", "HSE06 single point with band energies (12 atoms, 3×3×3 k-mesh, bands at 9 k-points, spin-polarised): 6.2 min on 32 vCPUs (Intel Xeon).", "PBEsol+U single point, 2 runs (12 atoms, 6 k-points, spin-polarised): 18 s to 1.7 min each on 4 vCPUs (Intel Xeon).", "PBEsol+U search for the lowest filling of the orbitals (12 atoms, 6 k-points, spin-polarised, light settings): 80 s on 4 vCPUs (Intel Xeon).", "r²SCAN+rVV10 single point with independent-particle optics, 2 runs (12 atoms, 90 k-points, spin-polarised): 91 s (1 k-point for the optics, 45 empty bands) and 9.4 min (97 empty bands, k·p interpolation between the k-points) on 16 vCPUs.", "Together these used 9.3 vCPU-hours."]}}